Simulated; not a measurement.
{"formula": "SrY2S4", "space_group": "Pnma", "property": "point defect", "of": {"defect": "Pm on Y's site", "site": ["Y", "4c", 0.0666, 0.25, 0.3894]}, "method": {"name": "r²SCAN supercell at one k-point, searched from several starting structures in PBEsol, corrected for its size, and set against HSE06's band edges, with the 4f electrons of Pm held in the core, as many as Pm³⁺ has", "program": "VASP 6.6.1, with our DFT code for the band edges and the permittivity, and pydefect 0.10.1 for the correction", "known_error": "This sort of defect wasn't checked systematically, but donors' levels deeper than 0.1 eV were 0.4 eV from measured ones on average, and anion vacancies' 0.6 eV; any level at which the 4f shell of Pm gains or loses an electron is missing, and so is any charge that needs one; formation energies were 0.5 eV off for Schottky and Frenkel pairs, nearly all in halides, and a like calculation of neutral oxygen vacancies was 0.8 eV off."}, "notes": ["The 4f electrons of Pm are held in the core, so any band edge, level or trapping that they would bring is left out.", "An electron that might trap itself beside it wasn't sought. Only the nearest neighbours are listed, so longer bonds may be left out. HSE06 often makes so wide a gap too narrow, by a few tenths of an eV or, in the widest, by over 2 eV, so levels may lie further from one edge or both than is given, and one just inside the true gap may be missed. The edges' error also passes into the formation energies of charged states, and of those with a shallow or localised carrier.", "The remaining notes are on the crystal's structure and ground state.", "The gap in r²SCAN is typically 20 to 30% too narrow, by our tests."], "structure": {"cell": {"a": 12.039, "b": 3.992, "c": 14.347}, "sites": [["Sr", "4c", 0.2419, 0.25, 0.162], ["Y", "4c", 0.0666, 0.25, 0.3894], ["Y", "4c", 0.0817, 0.25, 0.8994], ["S", "4c", 0.0866, 0.25, 0.578], ["S", "4c", 0.2933, 0.25, 0.8257], ["S", "4c", 0.3707, 0.25, 0.5275], ["S", "4c", 0.4763, 0.25, 0.2842]], "relaxed_in": "r²SCAN", "starting_structure": "a calculated one from the Materials Project"}, "values": {"host_band_gap_eV": 2.76, "stable_charges": [0], "transition_levels": [], "formation_energy_with_fermi_level_at_valence_band_top_eV": {"+2": 0.39, "0": 0.03}, "formation_energy_with_fermi_level_in_mid_gap_eV": 0.03, "growth_for_these_energies": {"favours_the_defect": "most", "chemical_potentials_from_elements_at_0_K_eV": {"Pm": -1.89, "Y": -2.05}, "in_equilibrium_with": ["solid SrS from the Materials Project", "solid Pm₂S₃ (structure by analogy)"]}}, "ground_state": {"method": "r²SCAN", "program": "our DFT code", "energy_above_hull_meV_per_atom": 0, "magnetic_order": "none"}, "notes_on_the_results": {"notes": ["Charges from +2 to −2 were calculated, in a supercell of 84 atoms whose images lie 12.0 Å apart. There, at one mean-value k-point, away from Γ, VASP relaxed 15 defect structures with PBEsol, and then, with r²SCAN, the best at each charge that the defect held. A relaxation stops, often at its first step in the second functional, once it is predicted to gain under 4 meV more in the first or 8 meV in the second, and that gain is counted. One that runs out of steps may have up to 50 meV left. The size correction (after Kumagai and Oba) uses a static permittivity of 14.5 to 17.0 by axis. Of two sites it is on the one that is lowest at a charge of 0, by 0.07 eV in PBEsol. Its other charges were started only there, and on another site its levels may differ.", "Aligned by the mean electrostatic potential, HSE06's valence-band top lies 0.38 eV below r²SCAN's, and its conduction-band bottom 0.14 eV above r²SCAN's, whose gap is 2.24 eV with the supercell's settings. Unless it is said below, a deep level stays put while those edges move, so its depth changes by that edge's shift.", "The defect is neutral at every Fermi level, with no level in the gap. No positive state was found to be stable in the gap (though the crossing (+2/0) lies only 0.18 eV inside the valence band).", "At a charge of 0, it has 6 S at 2.76 to 2.83 Å, where Y had 6 S at 2.72 to 2.77 Å.", "At a charge of +2 it or the atoms near it can rearrange, but the best such structure that was found misses being stable by 0.36 eV where it comes nearest: it has 6 S at 2.64 to 2.83 Å, where Y had 6 S at 2.72 to 2.77 Å, and lies 0.5 Å off the site, and 2 S atoms have moved 0.7 to 0.8 Å off their sites."]}, "run_times": {"this_property": ["Our DFT code, r²SCAN single point (28 atoms, 12 k-points): 19 s on 4 vCPUs (AMD EPYC).", "Our DFT code, HSE06 single point (28 atoms, 12 k-points): 1.8 min on 32 vCPUs (AMD EPYC).", "Our DFT code, r²SCAN single point with band energies (28 atoms, 32 k-points, bands at 4 k-points): 11 s on 16 vCPUs (AMD EPYC).", "Our DFT code, r²SCAN DFPT Γ-point phonons, permittivity and Born charges with their ground state (28 atoms, 24 k-points, further k-points of its own for the field's response): 2.8 min on 16 vCPUs (AMD EPYC).", "pydefect, finite-size charge corrections, 21 runs: 2 to 6 s each on 4 vCPUs (AMD EPYC), summing to 68 s.", "Its runs, timed or not, include those on the perfect crystal, and any on an element, but not those behind its hull of competing phases."]}}